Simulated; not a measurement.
{"formula": "Te4O9", "space_group": "R-3", "property": "a calculation that gave no result", "of": {"calculation": "a search for hops in a learned potential", "settings": {"ion": "O", "by": "vacancy"}}, "method": {"name": "a search for hops in a learned potential, for the crystal as relaxed in r²SCAN+rVV10", "program": "UPET 0.3.1, and the DFT code"}, "notes": ["The remaining notes are on the crystal's structure and ground state.", "The gap in r²SCAN+rVV10 is typically 20 to 30% too narrow, by our tests."], "structure": {"cell": {"a": 9.327, "c": 14.464}, "sites": [["Te", "6c", 0, 0, 0.1817], ["Te", "18f", 0.0214, 0.2847, 0.5808], ["O", "18f", 0.0187, 0.1735, 0.2593], ["O", "18f", 0.0303, 0.7713, 0.5461], ["O", "18f", 0.0328, 0.1795, 0.9004]], "relaxed_in": "r²SCAN+rVV10", "starting_structure": "a measured one from the Crystallography Open Database"}, "ground_state": {"method": "r²SCAN+rVV10", "program": "dft", "energy_above_hull_meV_per_atom": 0, "magnetic_order": "none"}, "notes_on_the_results": {"notes": ["No barrier is given for O by vacancies, since the search in the learned potential failed to reach the saddle of a hop that may decide the barrier, and a second search, in PET-OMat, gave no sound path either. So DFT had no sound path to calculate. The search ran in the learned potential PET-MAD, in a supercell of 52 atoms that repeats every 9.3 Å, with the crystal's lattice held. The vacancy and its saddles were then relaxed again in a cell of 312 atoms (17.2 Å), whose energies are given. The potential has no notion of charge. The vacancy is lowest at O1. It is 0.36 eV higher at O3; 0.41 eV higher when split, with one O between two empty sites, O2 and O2, that lie 2.65 Å apart (that O has 2 Te at 1.98 Å and 4 O at 2.60 to 3.00 Å); and 0.98 eV higher at O2. Energies are counted from the vacancy's lowest form. The vacancy's lowest hops are one from O1 to the split form on O2/O2, in which 2 atoms move together, by 2.99 and 0.76 Å, with its saddle at 1.08 eV (2.12 in the smaller cell); one from O1 to O1, of 2.67 Å in the ab plane, at 1.17 eV (1.95 in the smaller cell); one from O1 to O3, of 2.73 Å, at 1.42 eV; one from O3 to the split form on O2/O2, in which 2 atoms move together, by 2.86 and 0.76 Å, at 1.44 eV (1.76 in the smaller cell); one from O1 to O3, of 2.72 Å, at 1.45 eV (1.91 in the smaller cell). Of 42 candidate hops, 19 were followed to a saddle. As the potential relaxes them, without DFT, the hops that it followed to a saddle cross the crystal in the ab plane at 1.44 eV, which fails a check and may be far off. That figure doesn't count as a value. Halfway along, and roughly relaxed by the potential in the smaller cell, 2 hops whose saddles weren't reached lie at 0.92 eV (though its saddle is probably over 1.10) and 1.45 eV. The search broke down there, so that is no result. Their bands had their highest images at 20.70 eV and 2.07 eV when given up, which is no result either. The search was then repeated with PET-OMat as the potential. As the potential relaxes them, without DFT, the hops that it followed to a saddle cross the crystal in the ab plane at 1.69 eV, which fails a check and may be far off. That figure doesn't count as a value. Halfway along, and roughly relaxed by the potential in the smaller cell, 2 hops whose saddles weren't reached lie at 0.80 eV (though its saddle is probably over 0.92) and 1.12 eV. The search broke down there, so that is no result. One of their bands had its highest image at 4.70 eV when given up, which is no result either. Every barrier, place, length and energy here, but the perfect crystal's, comes from structures that the learned potential relaxed and DFT didn't. Fixed settings of the search for hops, unless a run says otherwise: BFGS relaxes the defect's forms to 0.015 eV/Å or for 150 steps, whichever comes first. Each hop is first relaxed halfway along, in up to 5 of the roomiest ways past the atoms in between. Only hops that may bear on a barrier, and a few more, get a band, by one of those ways. Another way gets one only if its middle lies below that band's top, so a lower way can be missed. A band starts with 5 to 9 images between its ends, and has springs of 1 eV/Å² and the improved tangent. FIRE moves it to 0.3 eV/Å or for 25 steps, and then, with its top image climbing and looser limits for the others, to 0.04 eV/Å or for 80 steps. A band that passes a resting place is split there. A top image that hasn't settled is then moved on its own, by BFGS. A hop is given up if its ends relax to other places, if over 0.12 eV/Å is left on its top image, or if an atom jumps over 2.2 Å between images. In a larger cell BFGS relaxes each form and saddle to 0.01 eV/Å or for 110 steps, with a saddle kept from moving along its band. Any band still running 120 minutes into the search is stopped, and so is any relaxation at 180 minutes. Within one search, any second potential only recalculates the energies, with no atom moved, and its figures aren't given here."]}, "run_times": {"this_calculation": ["The learned potential PET-MAD, relaxations and nudged elastic bands for a vacancy's hops, then single points of the smaller cell in PET-OMat (51 atoms, at least 19 paths, minima and saddles relaxed again with 311 atoms): 55 min on 16 vCPUs (AMD EPYC).", "The learned potential PET-OMat, relaxations and nudged elastic bands for a vacancy's hops, then single points of the smaller cell in PET-MAD (51 atoms, at least 8 paths, minima and saddles relaxed again with 311 atoms): 37 min on 16 vCPUs (Intel Xeon).", "Together these used 25 vCPU-hours."]}}